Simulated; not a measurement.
{"formula": "Mn2CoAl", "space_group": "F-43m", "property": "surface energy and work function", "of": {"face": "(1 1 1)", "terminations": ["Mn, with Al at 0.84 Å beneath it as cut", "Mn, with Co at 0.84 Å beneath it as cut"]}, "method": {"name": "r²SCAN on a slab", "program": "dft", "known_error": "In our r²SCAN tests on four faces of Fe and Ni, work functions were 0.25 to 1.0 eV too low, and Fe's mean surface energy matched measurement; other magnets' are untested."}, "notes": ["The slab was started in the crystal's magnetic order, and no other was tried at the face.", "The surface stress is rough: in our test on one face of a metal, it went from 0.8 to 1.9 N/m with the mesh and the thickness.", "The moments are sizes, for each element's outermost atoms, however deep those lie. Each is within a sphere whose radius is about 0.4 of its atom's shortest bond, so a change in that bond at the face changes the value by that alone.", "The cut breaks 27.1 Mn–Al (2.53 to 2.92 Å), 27.1 Mn–Co (2.53 to 2.92 Å), 20.3 Mn–Mn (2.53 Å) and 6.8 Co–Al (2.53 Å) bonds per nm², for the two new faces together.", "The slab's two sides differ, so its energy and stress are their means, and any pair of numbers is in the order of the terminations.", "The slab is bare and stoichiometric. A learned potential (PET-OMat) chose its cut and starting positions, from which r²SCAN relaxed it, with its middle held. A reconstruction may have been missed, and no other thickness was tried.", "The remaining notes are on the crystal's structure and ground state.", "A real form can lie above another if it is made at high pressure or temperature. DFT can also misrank two forms, as r²SCAN puts rutile above anatase, and hcp Co above bcc.", "r²SCAN puts the magnetic metals Cr, Fe and Co too low in energy beside many of their compounds, so one that has been made can seem unstable, most of all where that element is among its competing phases.", "r²SCAN can give a metal moments that are too large, or that the real one lacks, and can choose the wrong order.", "r²SCAN's large moments on Mn made several metals' volumes over 5% too large in our tests."], "caution": "Some of these results are doubtful; see the notes after them.", "structure": {"cell": {"a": 5.837}, "sites": [["Mn", "4a", 0, 0, 0], ["Mn", "4c", 0.25, 0.25, 0.25], ["Co", "4b", 0.5, 0.5, 0.5], ["Al", "4d", 0.75, 0.75, 0.75]], "relaxed_in": "r²SCAN", "starting_structure": "a calculated one from the Materials Project", "slab": {"atoms": 16, "thickness_A": 13.5, "surface_cell": {"a": 4.13, "b": 4.13, "gamma": 120.0}}}, "values": {"mean_surface_energy_J_per_m2": 2.43, "work_function_eV": [3.25, 3.61], "mean_tensile_surface_stress_averaged_over_directions_N_per_m": 1.0, "outer_atoms_move_out_from_slab_middle_A": [{"Mn": 0.01}, {"Mn": 0.02}], "moment_within_spheres_of_topmost_atoms_μB": [{"Mn": 4.05, "Co": 1.26}, {"Mn": 3.89, "Co": 0.74}], "their_moment_within_spheres_in_the_crystal_μB": [{"Mn": 2.79, "Co": 1.47}, {"Mn": 3.37, "Co": 1.47}]}, "ground_state": {"method": "r²SCAN", "program": "dft", "energy_above_hull_meV_per_atom": 29, "magnetic_order": "ferrimagnetic"}, "notes_on_the_results": {"notes": ["The final run leaves forces of up to 0.40 eV/Å, so the slab isn't fully relaxed.", "The final run lies 0.02 J/m² above the end of the relaxation, so it may be in another state of its spins or orbitals, in which the atoms weren't relaxed.", "Another cut of this face gives 2.42 J/m², as the mean of its two sides.", "The remaining notes are on the crystal's structure and ground state.", "The crystal lies 29 meV per atom above another structure of this formula, one from our own calculations in space group Fm-3m."]}, "run_times": {"this_property": ["The learned potential PET-OMat, first guess at the structure, which DFT may not use (4 atoms): 10 s on 4 vCPUs (AMD EPYC).", "The learned potential PET-OMat, screening and relaxations of candidate slabs, 3 runs (at most 96 atoms): from 19 s (1 face) to 52 s (7 faces) on 16 vCPUs (Intel Xeon), summing to 98 s.", "r²SCAN relaxation in a fixed cell, 4 runs (spin-polarised, cell with vacuum): from 3.5 min (16 atoms, 81 k-points, 4 steps) to 43 min (32 atoms, 54 k-points, 6 steps) on 16 vCPUs, summing to 62 min.", "r²SCAN single point, 5 runs (spin-polarised): from 99 s (16 atoms, 196 k-points, cell with vacuum) to 10 min (32 atoms, 112 k-points, cell with vacuum) on 16 vCPUs, summing to 28 min.", "r²SCAN single point, 3 runs (4 atoms, spin-polarised): from 1.9 min (3,920 k-points) to 4.0 min (4,480 k-points) on 4 vCPUs (AMD EPYC), summing to 8.0 min.", "r²SCAN relaxation in a fixed cell, with its SCF unconverged (16 atoms, 81 k-points, spin-polarised, cell with vacuum, 2 steps): 2.1 min on 16 vCPUs (AMD EPYC).", "Together these used 26 vCPU-hours.", "These runs were for 4 cuts of its faces together."]}}